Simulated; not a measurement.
{"formula": "Ag4NiTeO6", "space_group": "P-1", "property": "orbital make-up of the electronic states", "method": {"name": "r²SCAN+U (U = 2.4 eV on Ni), with Löwdin's projections of the states", "program": "our DFT code", "known_error": "In our tests on eleven compounds of Cr to Ni, VASP's U, which acts on other orbitals than our DFT code's, gave the d states 1 to 9 points more of the valence edge, in one made the lowest empty state another band's, and moved the d states' centre up by up to 0.4 eV and the anion's p down by up to 0.6 in the five where those were compared, while another choice of orbitals often changes a share by 10 to 60% of itself."}, "notes": ["Our DFT code projects the states on free atoms' orbitals, made orthogonal by Löwdin's method, and our own script averages over energy, so counts and shares are approximate.", "A shell's centre is the mean energy of the middle 80% of its filled states, over all its element's atoms, and its marks are the means around their 10% and 90% points. Its count includes its share of the bonds, so a formally empty shell has one too.", "What a shell has below the lowest energy that is counted, as in the 2s bands of N, O and F, is left out, so its count can be short.", "Energies are from the valence-band top, and states are counted down to −12 eV, or −17 for Te 5s. A shell may have gaps between its marks, so its centre is a mean and needn't be a level. Weight in a distant band can pull a mark far out, and the centre too.", "The U lowers the filled states of the shell that it acts on and raises the empty ones, so these figures depend on its size.", "The shares of the highest filled and the lowest empty state are means over any states that are degenerate with them. Those within 0.3 eV can differ, since a flatter band nearby can outweigh that state.", "These states are calculated without spin–orbit coupling, which would split Te 5p.", "The remaining notes are on the crystal's structure and ground state.", "In our tests on oxides of divalent Mn or Ni, the gap in r²SCAN with a U was mostly too narrow, by up to 1.8 eV.", "r²SCAN+U can choose the wrong magnetic order, or give one to a crystal that really has none."], "caution": "Some of these results are doubtful; see the notes after them.", "values": {"filled_shells": {"Ag 4d": {"electrons_per_atom": 9.8, "centre_eV": -2.91, "lower_mark_eV": -4.5, "upper_mark_eV": -1.1}, "Ni 3d": {"electrons_per_atom": 8.2, "centre_eV": -2.95, "lower_mark_eV": -5.7, "upper_mark_eV": -1.3}, "Te 5s": {"electrons_per_atom": 0.7, "centre_eV": -10.52, "lower_mark_eV": -10.7, "upper_mark_eV": -7.4}, "Te 5p": {"electrons_per_atom": 1.3, "centre_eV": -6.42, "lower_mark_eV": -7.3, "upper_mark_eV": -2.8}, "O 2p": {"electrons_per_atom": 5.1, "centre_eV": -3.74, "lower_mark_eV": -6.8, "upper_mark_eV": -0.9}}, "shares_within_0.3_eV_of_the_valence_band_top_percent": {"O 2p": 46, "Ag 4d": 42, "Ni 3d": 5, "the rest": 6}, "shares_within_0.3_eV_of_the_conduction_band_bottom_percent": {"Ag 4d": 20, "O 2p": 19, "Te 5s": 7, "the rest": 54}, "shares_of_the_highest_filled_state_percent": {"O 2p": 49, "Ag 4d": 41, "Ni 3d": 4, "the rest": 6}, "shares_of_the_lowest_empty_state_percent": {"Ag 4d": 21, "O 2p": 15, "Te 5s": 7, "the rest": 56}, "other_spins_edge_below_the_valence_band_top_eV": 0.12, "other_spins_edge_above_the_conduction_band_bottom_eV": 0.04, "top_and_bottom_have_opposite_spins": false}, "structure": {"cell": {"a": 5.329, "b": 7.962, "c": 8.112, "alpha": 76.73, "beta": 81.64, "gamma": 85.66}, "sites": [["Ag", "1a", 0, 0, 0], ["Ag", "1h", 0.5, 0.5, 0.5], ["Ag", "2i", 0.0064, 0.6514, 0.3475], ["Ag", "2i", 0.246, 0.0025, 0.6157], ["Ag", "2i", 0.4785, 0.8483, 0.1464], ["Ni", "2i", 0.2586, 0.5768, 0.9198], ["Te", "2i", 0.2269, 0.2697, 0.2331], ["O", "2i", 0.0238, 0.2217, 0.4516], ["O", "2i", 0.0461, 0.801, 0.8677], ["O", "2i", 0.0555, 0.5004, 0.163], ["O", "2i", 0.3709, 0.04, 0.2831], ["O", "2i", 0.4302, 0.3351, 0.0043], ["O", "2i", 0.4985, 0.6342, 0.6945]], "relaxed_in": "r²SCAN+U (U = 2.4 eV on Ni)", "starting_structure": "a guess, made by putting other elements into another crystal's structure, and relaxing or resizing it with learned potentials"}, "ground_state": {"method": "r²SCAN+U", "program": "our DFT code", "energy_above_hull_meV_per_atom": 0, "magnetic_order": "ferromagnetic", "kind_of_order_is_decided_in_this_method": false}, "notes_on_the_results": {"notes": ["The rest of the states lies in shells that aren't named, such as most elements' outer s, or in no orbital, as between the atoms. At the conduction-band bottom it is so large that the named shells are a poor description. Most metals' empty p shells aren't projected on, so their neighbours' counts and shares take in part of that weight.", "The remaining notes are on the crystal's structure and ground state.", "The crystal's relaxation began in space group Cc with 24 atoms in the primitive cell, and didn't keep that symmetry.", "The magnetic order is undecided, since the lowest states are too close to rank with confidence.", "The gap depends on the order: in r²SCAN+U and on the same k-points, another state, with opposed spins and no net moment, has a gap that is 0.07 eV wider."]}, "run_times": {"this_property": ["Our DFT code, r²SCAN+U single point with density of states (48 atoms, 72 k-points, 308-point k-mesh for the density of states, spin-polarised): 18 min on 16 vCPUs (AMD EPYC)."]}}